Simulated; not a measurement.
{"material": "P-6m2 NbN(10-10) on P6/mmm TaB₂(10-11)", "family": "joints between two conductors", "design": {"substrate": "TaB2", "film": "NbN P-6m2", "fit": 1}, "method": "One abrupt interface between two stoichiometric slabs in vacuum, at 0 K, with the film strained to the substrate. Indices are on the axes of each space group's standard setting. Each crystal was relaxed beforehand in r²SCAN+rVV10 in VASP. The learned potential PET-MAD ranked its faces and endings, and with D3 chose the arrangement, and but for magnetic metals and some other magnets set the film's thinning and inner displacements and each slab's far face, which DFT holds as they are. r²SCAN+rVV10 in our DFT code (PAW, 480 eV, dipole correction) relaxed up to 6 Å on each side of the interface, and the same atoms of each slab alone, for up to three pairs of endings. The values are those of the pair with the highest work of separation less the cost of its two cuts, which is the potential's less what the bare slabs gain in DFT.", "check_against_measurements": {"summary": "The works were compared with published values for 30 pairs. The 6 pairs of solid elements, whose values rest on estimated surface energies, were 0.27 J/m² off (root mean square), but the 24 of a metal on a carbide, nitride or boride, mostly measured as liquid drops and then raised by 28% (the median by which the solid metals' calculated surface energies exceed their liquids' measured surface tensions), were 1.3 J/m² too high on average, and their differences hardly beat predicting none (1.15 against 1.26 J/m²). The work functions of 41 faces, nearly all of elements, were 0.31 eV off, and 0.11 eV too low on average. Works between other compounds, and the distance, are unchecked. About a fifth of the library was added after this comparison: most of its magnets, ordered alloys and semimetals, every crystal of over 24 atoms, and those with Pr, Nd or a noble gas.", "properties": {"work of separation": {"bar": "missed, with an error in a change of 1.18 J/m², against a bar of 0.45 and 1.44 for predicting no change", "least_change_taken_as_resolved": "1.45 J/m²"}, "contact potential": {"bar": "missed, with an error in a change of 0.41 eV, against a bar of 0.30 and 0.82 for predicting no change", "least_change_taken_as_resolved": "0.45 eV"}}}, "warnings": ["Nothing tests how far the two crystals would react in time, or whether this interface could be grown. Other faces, endings or oxygen contents can give very different values."], "substrate": {"formula": "TaB2", "space_group": "P6/mmm", "lattice_lengths_A": [3.082, 3.082, 3.31], "face": "(10-11)", "cells_in_the_ending": 1, "outer_planes_before_relaxing": "B, Ta at 0.3 Å, B at 0.7 Å, B at 2.1 Å", "on_the_relaxed_bare_face": "each element's outermost atom lies at a depth of 0.0 Å for B and 0.4 Å for Ta", "bare_work_function_eV": 4.53}, "film": {"formula": "NbN", "space_group": "P-6m2", "lattice_lengths_A": [2.948, 2.948, 2.873], "face": "(10-10)", "cells_in_the_ending": 1, "outer_planes_before_relaxing": "N, Nb at 0.9 Å, N at 2.6 Å", "on_the_relaxed_bare_face": "each element's outermost atom lies at a depth of 0.0 Å for N and 0.6 Å for Nb", "note": "The lattice lengths are the unstrained crystal's, and the bare levels the strained film's.", "bare_work_function_eV": 5.4}, "fit": "3 cells of NbN(10-10) on 2 of TaB₂(10-11), with [1-210] along [1-210], in 26.2 Å² and 66 atoms; the film is strained by +4.5% and −1.3% in the plane and −1.0% along its normal", "values": {"work_of_separation_J_per_m2": 2.47, "shortest_distance_across_A": 1.51, "contact_potential_eV": 0.87}, "standard_errors": {}, "definitions": {"work_of_separation_J_per_m2": "The energy to part the interface into two relaxed slabs, with the film still strained.", "shortest_distance_across_A": "The shortest distance between an atom of the substrate and one of the film.", "contact_potential_eV": "The film's work function less the substrate's, on the bare faces that join."}, "search": ["the learned potential PET-MAD, with D3's dispersion, relaxed 32 placings, and has a work of separation of 2.96 J/m² for this one", "TaB₂ ends, before relaxing and in one cell of its face, in B, Ta at 0.3 Å, B at 0.7 Å, B at 2.1 Å", "NbN ends, before relaxing and in one cell of its face, in N, Nb at 0.9 Å, N at 2.6 Å"], "other_endings": [], "bonding": "shortest distance across 1.51 Å (N–B, the film's atom first); contacts within 1.17 times their covalent radii and 0.7 Å of both atoms' shortest: N–B 3.8 per nm² at 1.51 Å, N–Ta 11.4 per nm² at 2.16–2.60 Å, Nb–B 3.8 per nm² at 2.47 Å, Nb–Ta 3.8 per nm² at 2.92 Å", "structure": {"cell_A": [[3.082, 0.0, 0.0], [0.0, 8.505, 0.0], [0.0, 0.0, 38.4]], "symbols": "B Ta B B Ta B B Ta B B Ta B B Ta B B Ta B B Ta B B Ta B B Ta B B Ta B B Ta B B Ta B Nb N Nb N Nb N Nb N Nb N Nb N Nb N Nb N Nb N Nb N Nb N Nb N Nb N Nb N Nb N", "substrate_atoms": 36, "positions_from_the_learned_potential_A": [[0.0, 1.84, 7.45], [1.54, 0.06, 7.85], [1.54, 2.49, 7.72], [1.54, 3.59, 9.49], [0.0, 1.77, 9.84], [0.0, 4.18, 10.17], [1.54, 1.07, 11.56], [1.54, 3.48, 11.9], [0.0, 1.63, 12.25], [3.08, 2.75, 13.64], [1.54, 0.9, 13.99], [1.54, 3.29, 14.34], [3.08, 0.19, 15.71], [3.08, 2.58, 16.1], [1.54, 0.75, 16.44], [1.54, 1.84, 17.9], [3.08, 8.46, 18.11], [3.08, 2.33, 18.71], [1.54, 6.09, 7.45], [0.0, 4.31, 7.85], [0.0, 6.74, 7.72], [0.0, 7.84, 9.49], [1.54, 6.02, 9.84], [1.54, 8.43, 10.17], [0.0, 5.32, 11.56], [0.0, 7.73, 11.9], [1.54, 5.88, 12.25], [1.54, 7.0, 13.64], [3.08, 5.15, 13.96], [3.08, 7.57, 14.31], [1.54, 4.42, 15.73], [1.54, 6.85, 15.98], [3.08, 4.98, 16.38], [3.08, 6.16, 17.67], [1.54, 4.41, 18.15], [1.54, 6.68, 18.29], [1.53, 0.79, 30.95], [3.07, 2.21, 30.19], [3.07, 0.79, 28.49], [1.53, 2.21, 27.64], [1.53, 0.79, 25.95], [3.08, 2.21, 25.12], [3.07, 0.78, 23.42], [1.53, 2.2, 22.62], [1.53, 0.79, 20.91], [3.08, 2.24, 20.23], [1.53, 3.63, 30.95], [3.07, 5.04, 30.19], [3.07, 3.63, 28.49], [1.53, 5.04, 27.64], [1.53, 3.63, 25.95], [3.08, 5.04, 25.12], [3.07, 3.63, 23.43], [1.53, 5.06, 22.56], [1.53, 3.63, 20.95], [3.07, 4.92, 20.07], [1.53, 6.46, 30.95], [3.07, 7.88, 30.19], [3.07, 6.46, 28.49], [1.53, 7.88, 27.64], [1.53, 6.46, 25.95], [3.08, 7.88, 25.12], [3.07, 6.46, 23.38], [1.53, 7.88, 22.57], [1.53, 6.47, 20.74], [3.08, 7.97, 20.2]], "relaxed_positions_A": [[0.0, 1.84, 7.45], [1.54, 0.06, 7.85], [1.54, 2.49, 7.72], [1.54, 3.59, 9.49], [0.0, 1.77, 9.84], [0.0, 4.18, 10.17], [1.54, 1.07, 11.56], [1.54, 3.48, 11.9], [0.0, 1.63, 12.25], [3.08, 2.75, 13.64], [1.54, 0.91, 13.98], [1.54, 3.31, 14.35], [3.08, 0.21, 15.71], [3.08, 2.6, 16.09], [1.54, 0.75, 16.47], [1.54, 1.87, 17.94], [3.08, 8.47, 18.12], [3.08, 2.35, 18.75], [1.54, 6.09, 7.45], [0.0, 4.31, 7.85], [0.0, 6.74, 7.72], [0.0, 7.84, 9.49], [1.54, 6.02, 9.84], [1.54, 8.43, 10.17], [0.0, 5.32, 11.56], [0.0, 7.73, 11.9], [1.54, 5.88, 12.25], [1.54, 7.0, 13.64], [3.08, 5.16, 13.97], [3.08, 7.58, 14.32], [1.54, 4.43, 15.73], [1.54, 6.87, 15.99], [3.08, 4.99, 16.39], [3.08, 6.17, 17.71], [1.54, 4.38, 18.12], [1.54, 6.68, 18.31], [1.53, 0.82, 30.94], [3.08, 2.24, 30.18], [3.08, 0.82, 28.48], [1.53, 2.24, 27.64], [1.54, 0.82, 25.94], [3.08, 2.24, 25.11], [3.08, 0.82, 23.43], [1.54, 2.22, 22.62], [1.54, 0.83, 20.92], [3.08, 2.27, 20.26], [1.53, 3.66, 30.94], [3.08, 5.07, 30.18], [3.08, 3.66, 28.48], [1.53, 5.07, 27.64], [1.54, 3.66, 25.94], [3.08, 5.07, 25.11], [3.08, 3.66, 23.43], [1.54, 5.09, 22.57], [1.54, 3.66, 20.95], [3.08, 4.96, 20.13], [1.53, 6.49, 30.94], [3.08, 7.91, 30.18], [3.08, 6.49, 28.48], [1.53, 7.91, 27.64], [1.54, 6.49, 25.94], [3.08, 7.91, 25.11], [3.08, 6.49, 23.38], [1.54, 7.91, 22.57], [1.54, 6.49, 20.77], [3.08, 8.01, 20.23]], "largest_force_eV_per_A": 0.033}, "run_times": ["structure search with the learned potential PET-MAD and D3 (66 atoms): 103 s on 16 vCPUs (AMD EPYC).", "r²SCAN+rVV10 relaxation of a slab in our DFT code, 3 runs (30 to 66 atoms): 31 to 90 s each on 16 vCPUs (AMD EPYC).", "r²SCAN+rVV10 single point of a slab in our DFT code, 3 runs (30 to 66 atoms): 15 to 59 s each on 16 vCPUs (AMD EPYC, Intel Xeon)."]}